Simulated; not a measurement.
{"formula": "Ag3Au4Ga", "space_group": "Immm", "property": "electric field gradients and quadrupole couplings", "method": {"name": "r²SCAN", "program": "dft", "known_error": "These runs use's own PAW data, which differ from the ground state's."}, "notes": ["The gradients are for atoms at rest. Vzz is the tensor's principal value of largest size. A coupling is the size of eQVzz/h, for the isotope's tabulated quadrupole moment Q (Stone, IAEA, INDC(NDS)-0833, 2021). A site's number counts its element's sites in the structure's order.", "Spin–orbit coupling is left out, which can move the gradients at and beside Au. In our tests it moved some heavy elements' by next to nothing, and Bi's in Bi₂Se₃ by over half."], "caution": "Some of these results are doubtful; see the notes after them.", "values": {"sites": {"Ag1": {"Vzz_1e21_V_per_m2": -2.99, "asymmetry": 0.51}, "Ag2": {"Vzz_1e21_V_per_m2": -2.95, "asymmetry": 0.18}, "Au1": {"Vzz_1e21_V_per_m2": 8.13, "asymmetry": 0.53, "Vzz_axis": "along c", "isotope": "197Au", "quadrupole_coupling_size_MHz": 108, "highest_NQR_line_MHz": 56.2}, "Au2": {"Vzz_1e21_V_per_m2": 5.65, "asymmetry": 0.9, "Vzz_axis": "along c", "isotope": "197Au", "quadrupole_coupling_size_MHz": 74.7, "highest_NQR_line_MHz": 42.1}, "Ga": {"Vzz_1e21_V_per_m2": 4.48, "asymmetry": 0.89, "isotope": "69Ga", "quadrupole_coupling_size_MHz": 18.5, "highest_NQR_line_MHz": 10.4}}}, "structure": {"cell": {"a": 3.173, "b": 4.661, "c": 18.738}, "sites": [["Ag", "2a", 0, 0, 0], ["Ag", "4i", 0, 0, 0.2627], ["Au", "4j", 0.5, 0, 0.1357], ["Au", "4j", 0.5, 0, 0.3896], ["Ga", "2c", 0.5, 0.5, 0]], "relaxed_in": "r²SCAN", "starting_structure": "a calculated one from the Alexandria database"}, "ground_state": {"method": "r²SCAN", "program": "dft", "energy_above_hull_meV_per_atom": 72, "magnetic_order": "none"}, "notes_on_the_results": {"notes": ["At Au1, a coarser mesh of k-points changes the gradient by 6%.", "At Au2, a coarser mesh of k-points changes the gradient by 9%.", "By Löwdin's projections in the DFT code, Au1's d orbitals hold 9.79 electrons, and dxy + dx²−y² − (dxz + dyz)/2 − dz² is −0.01, with z along the axis of Vzz; Au2's d orbitals hold 9.70 electrons, and dxy + dx²−y² − (dxz + dyz)/2 − dz² is +0.03, with z along the axis of Vzz. These counts move charge from anions to cations, so they compare only between sites with like neighbours, and to about 0.03 electron. A positive imbalance makes Vzz more positive, but uneven p orbitals, which aren't counted, often outweigh it.", "The gradient at Au1 and Au2 is less sure than the known error says. Those of linear gold(I) were 11 to 38% too small, and those of square-planar gold(III) up to 1.9 mm/s off, most of all where the measured one is near zero.", "At Ag1, Ag2 and Ga, a coarser mesh of k-points may change the gradient by up to a quarter, or by 0.04 × 10²¹ V/m² where it is small.", "Where the asymmetry is near 1, Vzz's sign and axis say little.", "The remaining notes are on the crystal's structure and ground state.", "Started from a learned potential's guess instead, DFT relaxes the crystal into another form, with space group I4/mmm and 17.21 Å³ per atom, which is 33 meV per atom lower, and which the energy above the hull doesn't count."]}, "run_times": {"this_property": ["r²SCAN single point with electric field gradients (8 atoms, 3,240 k-points): 27 s on 16 vCPUs (Intel Xeon).", "r²SCAN single point with electric field gradients on a coarser k-mesh as a check (8 atoms, 1,620 k-points): 1.9 min on 4 vCPUs (Intel Xeon).", "r²SCAN single point (8 atoms, 640 k-points): 62 s on 4 vCPUs (Intel Xeon).", "Together these used 19 vCPU-minutes."]}}